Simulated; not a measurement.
{"formula": "Li3Nb6O11", "space_group": "P-3m1", "property": "band gap", "method": {"name": "HSE06, without phonons or spin–orbit coupling", "program": "dft", "known_error": "We have no test on such magnets, and in our tests on 44 magnetic insulators of 3d metals HSE06 missed the measured gap by 0.7 eV on average."}, "notes": ["An atomic sphere holds only a third to three quarters of a 4d or 5d ion's spin.", "The remaining notes are on the crystal's structure and ground state.", "Without a U, r²SCAN can turn an insulating oxide or halide with moments into a metal.", "r²SCAN can give a metal moments that are too large, or that the real one lacks, and can choose the wrong order."], "caution": "Some of these results are doubtful; see the notes after them.", "structure": {"cell": {"a": 6.065, "c": 7.31}, "sites": [["Li", "1a", 0, 0, 0], ["Li", "2d", "1/3", "2/3", 0.0823], ["Nb", "6i", 0.1578, 0.8422, 0.6622], ["O", "2d", "1/3", "2/3", 0.8073], ["O", "3f", 0.5, 0, 0.5], ["O", "6i", 0.1554, 0.8446, 0.1836]], "relaxed_in": "r²SCAN", "starting_structure": "a calculated one from the Materials Project"}, "values": {"band_gap_eV": 0.2, "gap_type": "direct", "valence_top_at": "K", "conduction_bottom_at": "K", "least_direct_gap_eV": 0.2, "sizes_of_the_largest_moments_within_atomic_spheres_μB": {"Nb": 0.17, "O": 0.1}}, "ground_state": {"method": "r²SCAN", "program": "dft", "energy_above_hull_meV_per_atom": 121, "band_gap_eV": 0.0, "magnetic_order": "ferromagnetic", "kind_of_order_is_decided_in_this_method": false}, "notes_on_the_results": {"notes": ["Both edges belong to the minority spin.", "HSE06 can hold up moments and open a false gap in a compound of a 4d or 5d metal that is really a metal, as many ruthenates and molybdates are.", "The remaining notes are on the crystal's structure and ground state.", "The magnetic order is undecided, since the lowest states are too close to rank with confidence."]}, "run_times": {"this_property": ["HSE06 single point with band energies, 2 runs (20 atoms, 100 k-points, bands at 4 k-points, spin-polarised): 1.9 to 2.1 min each on 16 vCPUs (AMD EPYC).", "PBEsol+U single point, 3 runs (20 atoms, 18 k-points, spin-polarised): 9 to 13 s each on 4 vCPUs (AMD EPYC), summing to 33 s.", "PBEsol+U search for the lowest filling of the orbitals (20 atoms, 18 k-points, spin-polarised, light settings): 2.1 min on 4 vCPUs (AMD EPYC).", "PBEsol+U single point (20 atoms, 18 k-points, spin-polarised): 10 s on 4 vCPUs (AMD EPYC).", "HSE06 single point with band energies (20 atoms, 100 k-points, bands at 4 k-points, spin-polarised): 5.4 min on 32 vCPUs (AMD EPYC).", "Together these used 4.1 vCPU-hours."]}}